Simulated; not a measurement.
{"formula": "ScHfZn6", "space_group": "Amm2", "property": "optical response and colour of a metal", "method": {"name": "r²SCAN", "program": "dft", "known_error": "In our tests on 21 metals, its reflectance near 633 nm missed the measured one by 4 percentage points in the median, but by 19 to 28 in copper, TiN and AuAl₂, and in an earlier test by 38 in VN."}, "notes": ["The spectrum is that of independent particles, without local fields or spin–orbit coupling. The free electrons' damping isn't calculated, but taken as 0.1 eV. The transitions between bands are smeared by 0.1 eV, and their lifetimes, which would smooth peaks and dips, are left out.", "A reflectance is a flat surface's at normal incidence, and the colour is that of its mirror reflection in daylight. They and ε are means over polarisations. The film is free-standing and has that mean ε, and the sunlight is AM1.5G. The sphere is far smaller than the wavelength, and a value for a range is a mean over photon energy.", "The lowest plasmon is taken as the first energy at which ε₁ rises through zero with an ε₂ under 2, or under 5 if that zero is sharp. The strongest peak of energy loss can lie far higher. Over 8 eV ε₁ often grazes zero, so the plasmon can be many eV wide, and another zero could have counted. Its energy hasn't been tested against measurement."], "structure": {"cell": {"a": 4.277, "b": 6.168, "c": 9.644}, "sites": [["Sc", "2a", 0, 0, 0], ["Hf", "2b", 0.5, 0, 0.2806], ["Zn", "2a", 0, 0, 0.4672], ["Zn", "2b", 0.5, 0, 0.8094], ["Zn", "4d", 0, 0.212, 0.731], ["Zn", "4e", 0.5, 0.2136, 0.5494]], "relaxed_in": "r²SCAN", "starting_structure": "a calculated one from the Open Quantum Materials Database"}, "values": {"unscreened_plasma_energy_of_free_electrons_eV": 4.54, "least_unscreened_plasma_energy_over_polarisations_eV": 3.67, "polarisation_of_plasmon_and_onset": "along c", "lowest_plasmon_eV": 14.08, "interband_onset_eV": null, "reflectance_percent": {"450 nm": 48, "550 nm": 55, "633 nm": 59, "650 nm": 59}, "permittivity_at_633_nm": {"ε1": -5.2, "ε2": 18}, "interband_ε2": {"0.5 eV": 68, "0.75 eV": 46, "1 eV": 30, "1.25 eV": 29, "1.5 eV": 24, "2 eV": 17, "3 eV": 14, "5 eV": 10}, "plasmonic_quality_−ε1/ε2_at_633_nm": 0.29, "colour_CIELAB": {"L*": 79, "a*": 0, "b*": 6, "C*": 6}, "sunlight_absorbed_by_an_opaque_piece_percent": 40, "daylight_through_a_10_nm_film_percent": 28, "width_of_hyperbolic_range_eV": 0.0, "absorption_of_a_small_sphere_in_water_um2_per_um3": {"400 to 700 nm": 17, "700 to 1350 nm": 5.5}, "mean_interband_ε2_from_800_to_2500_nm": 36}, "ground_state": {"method": "r²SCAN", "program": "dft", "energy_above_hull_meV_per_atom": 15, "magnetic_order": "none"}, "notes_on_the_results": {"notes": ["The free electrons' plasma energy is 4.54 eV (4.8 along a, 3.7 along b and 5.0 along c). The plasmon is given for light polarised along c, where the crystal conducts best. That polarisation's ε₁ first rises through zero at 3.45 eV, but with an ε₂ of 9.3 that is too damped to count as a plasmon. The lowest zero that is sharp, or has little loss, is the plasmon at 14.08 eV.", "For light polarised along c, the ε₂ of the transitions between bands is already over 1 at 0.3 eV, the lowest energy that is looked at, so no onset is given. A clear window, in which it stays under 1 just above the plasmon, is looked for only where the plasmon lies under 5 eV.", "At 633 nm, by axis, ε is 3.3 + 16i along a, −9.0 + 21i along b and −10 + 18i along c. Depending on the polarisation, it reflects 47% along a, 64% along b and 65% along c, a contrast of 18 points.", "The absorption of a small sphere of it in water has no strong, clear peak between 0.5 and 5 eV, but rises to 51 μm² per μm³ by 5 eV. The sphere's plasmon needs ε₁ near −3.5 and a small ε₂.", "From 1.46 eV to 3.21 eV, ε₁ is negative for one polarisation and positive for another, and that is the widest of several such stretches. But to count as hyperbolic it has to be larger in size than ε₂ in both, and no such range is 0.05 eV wide. Within that stretch it comes nearest at 2.44 eV, where ε is 6.5 + 16i along a, −3.7 + 13i along b and −6.4 + 11i along c."]}, "run_times": {"this_property": ["r²SCAN single point with independent-particle optics (8 atoms, 480 k-points, 49 empty bands, k·p interpolation between the k-points): 41 min on 4 vCPUs (AMD EPYC)."]}}